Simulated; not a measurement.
{"formula": "Cs4ZnP2", "space_group": "R-3m", "property": "electric field gradients and quadrupole couplings", "method": {"name": "r²SCAN+rVV10", "program": "dft", "known_error": "In our tests on 74 crystals, 83 quadrupole couplings of various elements lay typically 10% from the measured ones, and within 25% four times in five, though small ones can be far off."}, "notes": ["The gradients are for atoms at rest. Vzz is the tensor's principal value of largest size. A coupling is the size of eQVzz/h, for the isotope's tabulated quadrupole moment Q (Stone, IAEA, INDC(NDS)-0833, 2021). A site's number counts its element's sites in the structure's order.", "The remaining notes are on the crystal's structure and ground state.", "The gap in r²SCAN+rVV10 is typically 20 to 30% too narrow, by our tests."], "structure": {"cell": {"a": 6.1, "c": 27.211}, "sites": [["Cs", "6c", 0, 0, 0.209], ["Cs", "6c", 0, 0, 0.375], ["Zn", "3a", 0, 0, 0], ["P", "6c", 0, 0, 0.0805]], "relaxed_in": "r²SCAN+rVV10", "starting_structure": "a calculated one, made by putting other elements into a structure from the Materials Project or the Crystallography Open Database and relaxing it with the learned potential PET-OMat"}, "values": {"sites": {"Cs1": {"Vzz_1e21_V_per_m2": 0.144, "asymmetry": 0.0, "isotope": "133Cs", "quadrupole_coupling_size_MHz": 0.012, "highest_NQR_line_MHz": 0.003}, "Cs2": {"Vzz_1e21_V_per_m2": 11.4, "asymmetry": 0.0, "isotope": "133Cs", "quadrupole_coupling_size_MHz": 0.945, "highest_NQR_line_MHz": 0.202}, "Zn": {"Vzz_1e21_V_per_m2": -17.3, "asymmetry": 0.0, "Vzz_axis": "along c (towards a neighbouring P)", "isotope": "67Zn", "quadrupole_coupling_size_MHz": 51.0, "highest_NQR_line_MHz": 15.3}, "P": {"Vzz_1e21_V_per_m2": 1.71, "asymmetry": 0.0}}}, "ground_state": {"method": "r²SCAN+rVV10", "program": "dft", "energy_above_hull_meV_per_atom": 0, "magnetic_order": "none"}, "run_times": {"this_property": ["r²SCAN+rVV10 single point with electric field gradients (7 atoms, 196 k-points): 17 s on 4 vCPUs (Intel Xeon)."]}}